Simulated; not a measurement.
{"formula": "RbPrS2", "space_group": "R-3m", "property": "band gap", "method": {"name": "HSE06, without phonons or spin–orbit coupling", "program": "our DFT code", "known_error": "In our tests on six semiconductors with 4f electrons in the core, HSE06's gap was narrower than the measured one, mostly an edge of absorption, by 0.35 eV on average and by up to 0.6."}, "notes": ["Real 4f levels can lie within the gap, and absorb light below it.", "Coordinates of k are in the reciprocal axes of the conventional cell.", "The remaining notes are on the crystal's structure and ground state.", "Pr is calculated as trivalent, with its 4f electrons held in the core, so their moment and levels are left out. Its PAW file is pslibrary's, regenerated with an added f projector that was set by agreement with VASP."], "structure": {"cell": {"a": 4.229, "c": 22.899}, "sites": [["Rb", "3a", 0, 0, 0], ["Pr", "3b", 0, 0, 0.5], ["S", "6c", 0, 0, 0.2339]], "relaxed_in": "r²SCAN+rVV10", "starting_structure": "a measured one from the Crystallography Open Database"}, "values": {"band_gap_eV": 3.12, "gap_type": "indirect", "valence_top_at": "Γ", "conduction_bottom_at": "zone-boundary point k = (0, 0.5, 1)", "least_direct_gap_eV": 3.58, "least_direct_gap_at": "zone-boundary point k = (0, 0.5, 1)"}, "ground_state": {"method": "r²SCAN+rVV10", "program": "our DFT code", "energy_above_hull_meV_per_atom": 0, "band_gap_eV": 2.53, "magnetic_order_without_4f_moments": "none"}, "run_times": {"this_property": ["Our DFT code, HSE06 single point with band energies (4 atoms, 100 k-points, bands at 2 k-points): 25 s on 16 vCPUs (AMD EPYC)."]}}